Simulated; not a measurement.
{"subject": "3C-SiC with B on 1.56% of the Si sites (7.6×10²⁰ cm⁻³)", "series": ["Dopants on 1.56% of the Si sites of 3C-SiC (7.6×10²⁰ cm⁻³)", "B on Si in 3C-SiC"], "host": {"name": "3C-SiC", "space_group": "F-43m", "conventional_vectors_ang": {"a": [4.357, 0.0, 0.0], "b": [0.0, 0.0, 4.357], "c": [0.0, -4.357, 0.0]}, "about": "Its lattice was relaxed beforehand in our DFT code, with r²SCAN.", "conduction_edge_at": "X", "valence_edge_at": "Γ"}, "cell": {"about": "One neutral dopant in a periodic cell with the undoped lattice, so the dopants form an ordered array, all of them substitutional, with no pairs, clusters or compensating defects. It doesn't show whether so much can be dissolved, or how much of it would be active in a real sample. In particular, one neutral dopant can't form a negative DX centre by taking another's electron.", "formula": "Si63C64B", "nearest_dopants_apart_ang": 12.3, "vectors_ang": [[0.0, 8.713, 8.713], [8.713, 0.0, 8.713], [8.713, 8.713, 0.0]]}, "structure": {"method": "r²SCAN in VASP 6.6.1 (our patched build), on a k-mesh of 3×3×3, through Γ, with our own optimiser. PBEsol first relaxed 6 starts with no symmetry in a cell of 64 atoms: the dopant on its site, with its neighbours moved out or in, with a bond broken in either of two ways, and shaken. r²SCAN then relaxed the lowest few there, each with the symmetry that it nearly had, and the best once more with no symmetry and a bond stretched. The lowest, and up to three others that might be lower at this concentration, were then relaxed in this cell. A form with less symmetry is taken only if it's lower by about 0.03 eV. In r²SCAN, a dopant whose valence differs from the replaced atom's began with a moment, and unless one is given lost it, or was lower without it. A hybrid's own relaxation, which wasn't run, might trap a carrier that this leaves free.", "site": "Si site, beside 4 C", "point_group": "-43m", "keeps_the_site's_symmetry": true, "dopant's_move_ang": 0.0, "bonds_ang": ["C 1.770", "C 1.770", "C 1.770", "C 1.770"], "the_replaced_atom's_bonds_ang": ["C 1.887", "C 1.887", "C 1.887", "C 1.887"], "atoms_near_the_dopant_ang": ["B 0.000 0.000 0.000", "C 1.022 -1.022 -1.022", "C 1.022 1.022 1.022", "C -1.022 -1.022 1.022", "C -1.022 1.022 -1.022", "Si 2.146 2.146 0.003", "Si -2.147 -2.147 0.004", "Si 2.146 0.003 2.146", "Si -0.003 -2.147 2.147", "Si -2.147 0.004 -2.147", "Si -0.003 2.146 -2.147", "Si 0.003 2.146 2.147", "Si -2.147 -0.003 2.147", "Si -2.147 2.146 -0.003", "Si 0.004 -2.147 -2.147", "Si 2.146 -0.003 -2.147", "Si 2.146 -2.147 -0.003", "C 3.266 1.089 -1.089", "C -1.089 -3.266 -1.089", "C 3.266 -1.089 1.089", "C 1.089 -3.266 1.089", "C -1.089 -1.089 -3.266", "C 1.089 1.089 -3.266", "C 1.089 -1.089 3.266", "C 1.089 3.266 -1.089", "C -3.266 -1.089 -1.089", "C -1.089 1.089 3.266", "C -1.089 3.266 1.089", "C -3.266 1.089 1.089"]}, "lattice_strain": {"method": "r²SCAN in VASP 6.6.1 (our patched build): the doped cell's stress, less the undoped cell's and corrected for the plane waves' cutoff and the forces left on its atoms, over the host's stiffness. This is the strain that would free the cell, to first order, averaged over the dopant's orientations. It includes the free carriers' own effect. The bands below are at the undoped lattice, and the gap's further change is the undoped host's under this strain, in r²SCAN.", "known_error": "Against measured lattices, for 17 dopants in Si, Ge, diamond, GaAs, GaSb and two oxides, the median error in the strain over the dopants' density was 0.25 Å³, or 9%, with every sign right, which passed our check. In those oxides, Nb's in SrTiO₃ was 1% too large, and Sn's in In₂O₃ 37% too small. It has no layered host.", "mean_linear_strain_percent": -0.156, "linear_strain_over_the_dopants'_density_ang3": -2.07, "gap's_further_change_eV": -0.003}, "bands": {"method": "Each method is a self-consistent run in VASP 6.6.1 (our patched build) on the structure above, with a Gaussian smearing of 0.08 eV and no spin–orbit coupling. Our own script unfolds its orbitals by projecting them on the host's Bloch states. A doped cell's band edge is where most of the weight of the host's edge state has gone, so the dopant's own states may lie in the gap beyond it. Where the dopant splits degenerate states, an edge or valley is the mean of those that fold onto one k-point of the cell. Changes are from the same cell with no dopant, and an edge's own shift is against the mean potential at the cores of the host's atoms beyond the dopant's neighbours. A share on an atom is that of the weight within all the atoms' spheres. Carriers count as free where over half of their orbital (or 35%, if that gives a whole number of them) lies on the host's few states nearest the edge, or nearly all on its nearest dozen, and the edge itself holds some. Two filled orbitals that share one such state evenly count as one. The plane waves reach 430 eV, with the PAW files B_GW, C_GW and Si_GW. The undoped host's Fermi surface for that many carriers comes from fine k-meshes of its primitive cell, in the same method, at 0 K, and gives the rigid bands' values. The unfolded band's shift and slope at 4 pairs of k-points then give the values with the dopant, and those with the same carriers in a uniform background in its place. Those points lie away from the array's Bragg planes, on HSE06's surface for the nearest of 0.5, 1, 2 or 3 carriers in the cell. An ordered array also slows an orbital just by mixing in the host's states that it folds nearby, as a random alloy wouldn't. So the slope is divided by that which the same mixture of up to 14 of the nearest would have in the rigid bands. The Fermi level and the edges keep the array's repulsion between those states, except among nearly level ones, whose mean is taken. The optical mass is ne²/ε₀ωp², with ωp unscreened, so a measured plasma edge lies lower by about √ε∞. It has no enhancement by phonons. None of these functionals has the carriers' dynamical screening, which narrows a real doped crystal's gap, and only the hybrid has part of their exchange. The array folds host states near the valence edge onto each other, and the dopant's self-consistent potential mixes them. The scattering potential is the root-mean-square matrix element between those that first become nearly level, about 0.14 eV from the edge and 0.62 Å⁻¹ apart, times the cell's volume. Where a second band is nearly level at the same wavevector, the mean includes the element with it too, which may be zero by symmetry. In the Born approximation the rate of scattering between them goes as its square. It isn't a mobility, and says nothing of scattering between other states. It's left out where the dopant mixes them strongly with further levels.", "known_error": "The masses missed our check against measured plasma energies: for 10 pairs of host and dopant, HSE06's median error was 32%, and the meta-GGAs' 19 to 34%. In HSE06, Mo in In₂O₃ got no mass, and counts as a miss. P in Ge was within 1%, Sn in In₂O₃ about 10% too light, C in GaAs 45% too heavy, and Nb in SrTiO₃ 65% too light. Two labs' masses for Al in ZnO themselves differ by a factor of 1.8. The rise of the absorption edge, or of the Fermi level over the valence edge, missed our check: for 10 donors in oxides and GaN, HSE06's was always above the measured one, by a median of 0.24 eV, or 82%, and the meta-GGAs' by 0.23 to 0.29 eV. It had the right order in 39 of the 41 pairs of one lab's samples that differ by over 0.05 eV. The gap's narrowing by carriers missed our check: for Si in β-Ga₂O₃ and Zn in GaAs, HSE06 gave only about 12% of that inferred from measurements, and the meta-GGAs about 5%. In our tests on F in ZnO and Al in Si, a cutoff of 620 eV with finer grids moved the meta-GGAs' change of gap, Fermi level and mass by at most 1%. For Al in 54 atoms of Si, a finer k-mesh moved HSE06's by 3%, 1% and under 1%. The array's shape matters. For 147 dopants in two shapes of cell, scaled to one concentration, r²SCAN's change of gap differed by a median of 0.012 eV (28% of it), and for one in ten by over 0.04 eV, or more than its own size. Between two shapes of cell, for 120 donors and acceptors in r²SCAN, the dopant's effect on the Fermi level differed by a median of 0.006 eV (2% of its depth), and for one in ten by over 0.04 eV (9%). Its effect on the mass differed by under 4% of the mass for nine in ten.", "HSE06, a screened hybrid": {"k_mesh": "2×2×2, through Γ", "spin": "It was run without spin.", "outcome": "Each dopant gives 1 free hole to the host's valence band, or 7.6×10²⁰ cm⁻³.", "undoped_gap_eV": 2.223, "gap_change_eV": -0.06, "conduction_edge": {"shift_eV": 0.068, "weight_kept_percent": 100, "on_the_dopant_percent": 0.2}, "valence_edge": {"shift_eV": 0.128, "weight_kept_percent": 94, "on_the_dopant_percent": 1.3}, "free_holes": {"with_the_dopant": {"fermi_level_below_the_valence_edge_eV": 0.111, "fermi_level_below_the_conduction_edge_eV": 2.274, "optical_mass_in_electron_masses": 0.67, "unscreened_plasma_energy_eV": 1.25}, "undoped_in_a_uniform_background": {"gap_change_eV": -0.006, "fermi_level_below_the_valence_edge_eV": 0.107, "optical_mass_in_electron_masses": 0.647, "unscreened_plasma_energy_eV": 1.27}, "undoped_with_rigid_bands": {"fermi_level_below_the_valence_edge_eV": 0.099, "optical_mass_in_electron_masses": 0.653, "unscreened_plasma_energy_eV": 1.26, "states_at_the_fermi_level_per_eV_cm3": 1e+22}}, "band_at_the_fermi_surface": {"slope_over_the_undoped_band's": 0.98, "at_each_pair_of_k_points": [0.98, 0.98, 0.98, 0.97], "with_only_the_seven_nearest_put_down_to_the_array": 0.98, "with_the_array's_own_slowing": 0.93, "weight_kept_percent": 92, "on_the_dopant_percent": 1.4, "mostly_in_its_shell": "p", "on_the_replaced_atom_when_undoped_percent": 0.4}, "scattering_potential_for_holes_eV_ang3": 22.0}, "r²SCAN, a meta-GGA": {"k_mesh": "6×6×6, through Γ", "spin": "It was run without spin.", "outcome": "Each dopant gives 1 free hole to the host's valence band, or 7.6×10²⁰ cm⁻³.", "undoped_gap_eV": 1.72, "gap_change_eV": -0.033, "conduction_edge": {"shift_eV": 0.065, "weight_kept_percent": 100, "on_the_dopant_percent": 0.2}, "valence_edge": {"shift_eV": 0.098, "weight_kept_percent": 94, "on_the_dopant_percent": 1.2}, "free_holes": {"with_the_dopant": {"fermi_level_below_the_valence_edge_eV": 0.1, "fermi_level_below_the_conduction_edge_eV": 1.787, "optical_mass_in_electron_masses": 0.7, "unscreened_plasma_energy_eV": 1.22}, "undoped_in_a_uniform_background": {"gap_change_eV": 0.019, "fermi_level_below_the_valence_edge_eV": 0.096, "optical_mass_in_electron_masses": 0.678, "unscreened_plasma_energy_eV": 1.24}, "undoped_with_rigid_bands": {"fermi_level_below_the_valence_edge_eV": 0.096, "optical_mass_in_electron_masses": 0.676, "unscreened_plasma_energy_eV": 1.24, "states_at_the_fermi_level_per_eV_cm3": 1.1e+22}, "rigid_bands'_change_with_spin_orbit_coupling": {"fermi_level's_depth_eV": 0.005, "optical_mass_percent": 1}}, "band_at_the_fermi_surface": {"slope_over_the_undoped_band's": 0.97, "at_each_pair_of_k_points": [0.97, 0.97, 0.97, 0.96], "with_only_the_seven_nearest_put_down_to_the_array": 0.97, "with_the_array's_own_slowing": 0.92, "weight_kept_percent": 92, "on_the_dopant_percent": 1.4, "mostly_in_its_shell": "p", "on_the_replaced_atom_when_undoped_percent": 0.4}, "scattering_potential_for_holes_eV_ang3": 21.0}, "TASK, a meta-GGA made for band gaps": {"k_mesh": "6×6×6, through Γ", "spin": "It was run without spin.", "outcome": "Each dopant gives 1 free hole to the host's valence band, or 7.6×10²⁰ cm⁻³.", "undoped_gap_eV": 1.99, "gap_change_eV": -0.037, "conduction_edge": {"shift_eV": 0.067, "weight_kept_percent": 100, "on_the_dopant_percent": 0.2}, "valence_edge": {"shift_eV": 0.104, "weight_kept_percent": 94, "on_the_dopant_percent": 1.1}, "free_holes": {"with_the_dopant": {"fermi_level_below_the_valence_edge_eV": 0.104, "fermi_level_below_the_conduction_edge_eV": 2.057, "optical_mass_in_electron_masses": 0.665, "unscreened_plasma_energy_eV": 1.25}, "undoped_in_a_uniform_background": {"gap_change_eV": 0.021, "fermi_level_below_the_valence_edge_eV": 0.1, "optical_mass_in_electron_masses": 0.644, "unscreened_plasma_energy_eV": 1.27}, "undoped_with_rigid_bands": {"fermi_level_below_the_valence_edge_eV": 0.1, "optical_mass_in_electron_masses": 0.642, "unscreened_plasma_energy_eV": 1.27, "states_at_the_fermi_level_per_eV_cm3": 1e+22}}, "band_at_the_fermi_surface": {"slope_over_the_undoped_band's": 0.97, "at_each_pair_of_k_points": [0.97, 0.97, 0.97, 0.96], "with_only_the_seven_nearest_put_down_to_the_array": 0.97, "with_the_array's_own_slowing": 0.92, "weight_kept_percent": 92, "on_the_dopant_percent": 1.3, "mostly_in_its_shell": "p", "on_the_replaced_atom_when_undoped_percent": 0.4}, "scattering_potential_for_holes_eV_ang3": 22.0}, "LAK, a meta-GGA made for gaps and bonding": {"k_mesh": "6×6×6, through Γ", "spin": "It was run without spin.", "outcome": "Each dopant gives 1 free hole to the host's valence band, or 7.6×10²⁰ cm⁻³.", "undoped_gap_eV": 2.134, "gap_change_eV": -0.036, "conduction_edge": {"shift_eV": 0.066, "weight_kept_percent": 100, "on_the_dopant_percent": 0.2}, "valence_edge": {"shift_eV": 0.102, "weight_kept_percent": 94, "on_the_dopant_percent": 1.3}, "free_holes": {"with_the_dopant": {"fermi_level_below_the_valence_edge_eV": 0.102, "fermi_level_below_the_conduction_edge_eV": 2.2, "optical_mass_in_electron_masses": 0.706, "unscreened_plasma_energy_eV": 1.21}, "undoped_in_a_uniform_background": {"gap_change_eV": 0.021, "fermi_level_below_the_valence_edge_eV": 0.099, "optical_mass_in_electron_masses": 0.681, "unscreened_plasma_energy_eV": 1.24}, "undoped_with_rigid_bands": {"fermi_level_below_the_valence_edge_eV": 0.099, "optical_mass_in_electron_masses": 0.679, "unscreened_plasma_energy_eV": 1.24, "states_at_the_fermi_level_per_eV_cm3": 1.1e+22}}, "band_at_the_fermi_surface": {"slope_over_the_undoped_band's": 0.96, "at_each_pair_of_k_points": [0.96, 0.96, 0.96, 0.96], "with_only_the_seven_nearest_put_down_to_the_array": 0.96, "with_the_array's_own_slowing": 0.92, "weight_kept_percent": 91, "on_the_dopant_percent": 1.5, "mostly_in_its_shell": "p", "on_the_replaced_atom_when_undoped_percent": 0.4}, "scattering_potential_for_holes_eV_ang3": 21.0}, "agreement": "The methods agree on the number of free carriers. At the undoped lattice the gap narrows in HSE06, r²SCAN, TASK and LAK. Against the rigid bands', the optical mass changes by no more than 8% in HSE06, r²SCAN, TASK and LAK."}, "run_times": ["PBEsol relaxation of a doped cell in VASP, 6 runs (64 atoms): 213 to 347 s each on 8 vCPUs (AMD EPYC).", "r²SCAN relaxation of a doped cell in VASP, 2 runs (64 to 128 atoms): 471 to 2,020 s each on 16 vCPUs (AMD EPYC).", "r²SCAN relaxation of a doped cell in VASP (64 atoms): 1,118 s on 32 vCPUs (AMD EPYC).", "r²SCAN bands of the doped cell in VASP (128 atoms): 2,118 s on 32 vCPUs (AMD EPYC).", "r²SCAN stress of the doped cell in VASP (128 atoms): 1,906 s on 32 vCPUs (AMD EPYC).", "r²SCAN stress of the undoped cell in VASP (128 atoms): 2,043 s on 32 vCPUs (AMD EPYC).", "r²SCAN bands of the undoped cell in VASP (128 atoms): 2,183 s on 32 vCPUs (AMD EPYC).", "r²SCAN bands of the undoped cell with carriers in a uniform background in VASP (128 atoms): 1,923 s on 32 vCPUs (AMD EPYC).", "TASK bands of the doped cell in VASP (128 atoms): 1,768 s on 32 vCPUs (AMD EPYC).", "TASK bands of the undoped cell in VASP (128 atoms): 1,496 s on 32 vCPUs (Intel Xeon).", "TASK bands of the undoped cell with carriers in a uniform background in VASP (128 atoms): 1,910 s on 32 vCPUs (AMD EPYC).", "LAK bands of the doped cell in VASP (128 atoms): 1,957 s on 32 vCPUs (AMD EPYC).", "LAK bands of the undoped cell in VASP (128 atoms): 1,936 s on 32 vCPUs (AMD EPYC).", "LAK bands of the undoped cell with carriers in a uniform background in VASP (128 atoms): 1,618 s on 32 vCPUs (Intel Xeon).", "the doped cell's bands in VASP, with no result as it stopped with an error: 21,334 s on 32 vCPUs (AMD EPYC).", "HSE06 bands of the doped cell in VASP (128 atoms): 22,839 s on 32 vCPUs (AMD EPYC).", "HSE06 bands of the undoped cell in VASP (128 atoms): 12,534 s on 32 vCPUs (Intel Xeon).", "HSE06 bands of the undoped cell with carriers in a uniform background in VASP (128 atoms): 12,240 s on 32 vCPUs (AMD EPYC)."]}